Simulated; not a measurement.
{"formula": "C10H8CdCl2N2", "space_group": "Pban", "property": "one free layer's structure and bands, and the energy to peel it off the crystal", "method": {"name": "r²SCAN+rVV10, with HSE06 for the gap that is marked so", "program": "dft", "known_error": "In our tests its exfoliation energies lay within the wide scatter of measurements for three crystals and 35% under the one measurement for a fourth, the gaps of 11 monolayers were on average a fifth narrower than tunnelling spectra give on a substrate (which itself narrows them), and the ionisation energies of three dichalcogenides were within 0.15 eV of the usual values on a substrate, so that with the narrow gaps their affinities came out 0.4 to 0.6 eV too large, while wide-gap BN's ionisation energy was 1.5 eV too small. Those tests were all without HSE06."}, "notes": ["X lies along the layer's a, and Y along its b.", "The layer's values leave out spin–orbit coupling.", "The shortest contact between the crystal's layers is H–Cl.", "The layer was relaxed with about 14 Å of vacuum between its images, keeping its symmetry, and wasn't tested for distortions or unstable vibrations. Its cell is converged to about 0.3% by its stress, with any steps made between relaxations in fixed cells.", "The space group and the ground state are the bulk crystal's, as are the sizes of the errors in the later notes, though their warnings about the method hold for the layer too.", "The remaining notes are on the crystal's structure and ground state.", "The gap in r²SCAN+rVV10 is typically 20 to 30% too narrow, by our tests."], "caution": "Some of these results are doubtful; see the notes after them.", "values": {"exfoliation_energy_meV_per_Å2": 19.6, "exfoliation_energy_meV_per_atom": 37, "layer_band_gap_eV": 2.29, "layer_gap_is_direct": false, "layer_least_direct_gap_eV": 2.54, "layer_valence_top_at": "Y", "layer_conduction_bottom_at": "X", "layer_band_gap_hse06_eV": 3.19, "layer_ionisation_energy_eV": 5.84, "layer_electron_affinity_eV": 3.55, "layer_magnetic_order": "none", "layer_thickness_between_outermost_nuclei_Å": 4.07, "layer_strain_when_freed_percent": {"least": 0.1, "greatest": 0.7}, "layer_spacing_in_the_crystal_Å": 6.0, "shortest_contact_between_layers_Å": 2.59}, "structure": {"free_layer": {"layer_group_in_its_standard_setting": "p222", "cell": {"a": 3.724, "b": 11.811, "gamma": 90.0}, "columns": ["element", "x", "y", "height_Å"], "atoms": [["N", 0.0, 0.2015, 0.0], ["N", 0.0, 0.7984, 0.0], ["H", 0.1862, 0.5808, -2.036], ["H", 0.8138, 0.4192, -2.036], ["H", 0.1777, 0.7918, -1.943], ["H", 0.8223, 0.2082, -1.943], ["H", 0.1777, 0.2082, 1.943], ["H", 0.8223, 0.7918, 1.943], ["H", 0.1862, 0.4192, 2.036], ["H", 0.8138, 0.5808, 2.036], ["Cd", 0.0, 0.0, 0.0], ["C", 0.1, 0.6236, -1.134], ["C", 0.9, 0.3764, -1.134], ["C", 0.0973, 0.7409, -1.091], ["C", 0.9027, 0.2591, -1.091], ["C", 0.0, 0.4377, 0.0], ["C", 0.0, 0.5623, 0.0], ["C", 0.0973, 0.2591, 1.091], ["C", 0.9027, 0.7409, 1.091], ["C", 0.1, 0.3764, 1.134], ["C", 0.9, 0.6236, 1.134], ["Cl", 0.5, 0.0, -1.843], ["Cl", 0.5, 0.0, 1.843]], "relaxed_in": "r²SCAN+rVV10"}, "bulk_crystal": {"origin_choice": 2, "cell": {"a": 11.729, "b": 12.008, "c": 3.721}, "sites": [["N", "4g", 0.0506, 0.25, 0], ["H", "8m", 0.0429, 0.0869, 0.1677], ["H", "8m", 0.1686, 0.5783, 0.1708], ["Cd", "2a", 0.25, 0.25, 0], ["C", "4g", 0.6872, 0.25, 0], ["C", "8m", 0.0079, 0.6585, 0.0904], ["C", "8m", 0.1258, 0.6545, 0.0914], ["Cl", "4j", 0.25, 0.094, 0.5]], "relaxed_in": "r²SCAN+rVV10", "starting_structure": "a measured one from the Crystallography Open Database"}}, "ground_state": {"method": "r²SCAN+rVV10", "program": "dft", "energy_above_hull_meV_per_atom": 189, "magnetic_order": "none"}, "notes_on_the_results": {"notes": ["Where the edges lie is less sure than the gap, since other valleys may come close.", "In HSE06, by the DFT code, at the same positions and without spin–orbit coupling, the layer's gap is 3.19 eV, indirect by 0.27 eV. The crystal's gap in HSE06 is 3.94 eV."]}, "run_times": {"this_property": ["r²SCAN+rVV10 single point, 3 runs (46 atoms, 36 k-points): 10 to 12 s each on 16 vCPUs (AMD EPYC), summing to 34 s.", "r²SCAN+rVV10 single point (23 atoms, 12 k-points, cell with vacuum): 21 s on 4 vCPUs (AMD EPYC).", "r²SCAN+rVV10 relaxation in a fixed cell, 4 runs (23 atoms, 12 k-points, cell with vacuum): from 13 s (4 steps) to 15 s (7 steps) on 16 vCPUs (AMD EPYC), summing to 55 s.", "r²SCAN+rVV10 single point, 2 runs (46 atoms, 36 k-points): 10 to 12 s each on 16 vCPUs (AMD EPYC).", "r²SCAN+rVV10 single point (23 atoms, 12 k-points, cell with vacuum): 19 s on 4 vCPUs (AMD EPYC).", "r²SCAN+rVV10 relaxation in a fixed cell (46 atoms, 36 k-points, 7 steps): 20 s on 16 vCPUs (AMD EPYC).", "r²SCAN+rVV10 single point with band energies, 2 runs (23 atoms, 12 k-points, cell with vacuum): 16 s (bands at 32 k-points) and 18 s (bands at 28 k-points) on 16 vCPUs (AMD EPYC).", "HSE06 single point with band energies (23 atoms, 10 k-points, bands at 4 k-points, cell with vacuum): 24 s on 32 vCPUs (AMD EPYC).", "HSE06 single point with band energies (46 atoms, 12 k-points, bands at 1 k-point): 24 s on 16 vCPUs (AMD EPYC).", "Together these used 66 vCPU-minutes."]}}